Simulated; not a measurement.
{"title": "MeOH replacing Cl on (*Si)₃SiCl, on Si(111), with one Cl on each top Si atom", "sort": "exchange of an end group", "process": "chemical etching, by neutral molecules or atoms in a vacuum, with no ions, light or solvent", "equation": "(*Si)₃SiCl + MeOH(g) → (*Si)₃Si(OCH₃) + HCl(g)", "notation": "A star marks an atom that is bound to the rest of the solid, a dot a dangling bond, and (g) one molecule or atom in the gas.", "surface": "Si(111), with one Cl on each top Si atom.", "molecules": ["MeOH, methanol"], "series": [{"series": "A molecule breaks one of a surface atom's bonds (the proton's relay: none; the surface: Si(111), with one Cl on each top Si atom; the site: 1; the bond: to Cl; the atom's end groups: Cl; the atom's bonds to the solid: 3)", "what_changes": "the etchant", "here": "MeOH"}, {"series": "A molecule breaks one of a surface atom's bonds (the etchant: MeOH; the proton's relay: none; the atom's end groups: Cl; the atom's bonds to the solid: 3; the kind of bond: an end group's)", "what_changes": "the surface and its site", "here": "Si(111), with one Cl on each top Si atom; site 1; (*Si)₃SiCl; bond to Cl"}, {"series": "A molecule breaks one of a surface atom's bonds (the etchant: MeOH; the proton's relay: none; the surface: Si(111), with one X on each top Si atom; the site: 1; the bond: to X; the atom's end groups: X; the atom's bonds to the solid: 3)", "what_changes": "the halogen X", "here": "Cl"}], "method": {"slab": "The slab was cut from the bulk crystal, with 3 bilayers and an H-capped back. The lowest bilayer and its H are held. For this record DFT relaxed all but the 27 held atoms of the slab's 72 (Si₅₄H₉Cl₉), in a periodic cell of 11.53 by 11.53 Å at 120° (1.15 nm²) that is 27.5 Å high. The cell's sides and the held atoms' places were set beforehand, with our DFT code, another plane-wave PAW code.", "dft": "Plane-wave PAW DFT in VASP 6.6.1, with a cutoff of 500 eV, a 2×2 mesh of k-points shifted from Γ by 0.5 and 0.5 of a step, Gaussian smearing of 0.01 eV and a dipole correction. Each gas is one molecule in a box, at the same cutoff. The PAW datasets are VASP's C_GW_new, Cl_h, H_GW, O_GW_new and Si, whose projectors are applied in real space on slabs. Structures were converged on r²SCAN+rVV10's own forces, to 0.03 eV/Å unless a doubt says otherwise, by our optimiser, in which a learned potential only chooses the next point. Each energy is then a single point from a fresh start, with its total moment held at a whole number. Where a closed shell on a slab had orbitals that polarise easily, or a narrow gap, a start with opposed moments was tried too, and a triplet if that won, if the gap was narrow or, in r²SCAN+rVV10, if one atom had filled and empty levels close together. A molecule with a small gap was tried at other total moments. Other methods began from r²SCAN+rVV10's moments, and on a slab kept an open shell's total. The lowest state is given, and that search can miss a lower one. The values in HSE06-D3(BJ), rev-vdW-DF2 and RPBE are such single points on r²SCAN+rVV10's structures, and not those methods' own minima or saddles. RPBE has no dispersion term, so can put a state that dispersion binds, as it does a large adsorbed molecule, far too high. Short launches in RPBE start each run, seed its spins, and print the charges of r²SCAN+rVV10's orbitals, which they then hold still. Their energies and forces, of which VASP can warn, aren't used. HSE06's exact exchange is on VASP's coarser grid (PRECFOCK = Fast), which by an estimate puts about 1% of such cases off by 0.02 to 0.05 eV, or over 10% of a small value.", "search": "Paths were searched with the potential PET-MAD (PET-MAD-S 1.6, learned from r²SCAN without spin), with D3(BJ) added. From 1 choice of reacting atoms it relaxed 108 poses with the bonds half made, tried to climb from 14 of them to saddles, and drove the bonds from 10 other starts, and found 20 paths, repeats included. 3 of the lowest paths were then tried in DFT. The record gives one that runs downhill from the gas if there is one, and otherwise the lowest, preferring those without side reactions. Each saddle has a negative curvature in DFT, and was followed down on both sides. A lower path, or another reaction altogether, may exist. Any barrier between the gas and the path's start wasn't searched for in DFT. Beside those counts, a second search from 33 new starts, with another learned potential, offered DFT one further path. The lowest product was also sought by a second search, from new starts.", "clusters": "A value “on a cluster” is the slab's in HSE06-D3(BJ), plus the named method's less HSE06-D3(BJ)'s on CH13ClOSi4, which is cut from each structure around the reacting atoms, with H on its 9 cut bonds. A gas is its own cluster. Those runs are PySCF's, all-electron and scalar-relativistic (X2C), with density fitting and no counterpoise correction. The functionals are in x2c-TZVPPall with added diffuse functions, and the VV10 and rVV10 terms are evaluated on densities that were converged without them. CCSD(T) is on restricted Hartree–Fock orbitals in x2c-TZVPPall, with a frozen core, and without the empty natural orbitals that MP2 and HSE06 hardly fill. MP2 adds those orbitals and the step to x2c-QZVPPall with diffuse functions, without extrapolating. Whatever the cluster leaves out, such as most of a molecule's binding by dispersion, stays the hybrid's. As a test of the cut, the change from r²SCAN+rVV10 to HSE06-D3(BJ) in the barrier differs by 0.03 eV between cluster and slab, or 2% of that value. In six steps of deposition, ωB97M-V's values on a cluster lay a mean 0.07 eV (6%) from its values on the whole slab in our DFT code, mostly binding more, and 0.19 eV (25%) for one adsorption.", "zero_point_terms": "They are harmonic, from the vibrations of 11 atoms at and around the reacting bonds, with all the others held. DFT's are from central differences of 0.03 Å, which soften the turning of an X–H, so that a free H₂'s or HF's reads up to about 200i cm⁻¹. "}, "known_errors": ["Where 17 saddles from the same search were set against experiments, mostly for small molecules on silicon and metals, r²SCAN+rVV10's energy from the gas was off by 0.38 eV on average (70% of their mean size), and too low in 16. Against seven measured activation energies of eliminations from silanes, halodisilanes and germanes in the gas, r²SCAN+rVV10 with zero-point terms was off by 0.18 eV on average (8%), and missed our mark on the changes between like reactions (0.28 eV off, or about 100% of their mean size). On those molecules ωB97M-V (7%) and CCSD(T) (5%) met our marks. The highest step of one atom's removal didn't predict the measured activation energies of eight whole etches of Si and SiO₂, and missed our mark. Three of those, all by halogens or their atoms, had a stage for which no path to a stable product was found, and the other five were off by 0.8 eV on average (about 80%). These checks, and any counts of repeated searches, are from calculations in our DFT code, another code. The quickest 26 of 28 steps that were searched afresh in both codes had the same sort of outcome, though in one a search found only a part of the path. Their r²SCAN+rVV10 barriers and other energies differed by a mean 0.018 eV (under 2%), and by at most 0.05 eV but for two reaction energies (0.13 and 0.28 eV), whose searches probably found different products. The other 2 weren't compared.", "In a random 44 steps with a whole barrier, a harder search from another seed moved that by a mean 0.04 eV (3%), and lowered no highest saddle by over 0.05 eV, but in two it found only a barrier 0.3 or 0.5 eV (5 or 48%) higher. Of eight with a partial or stray path, it lowered one by 1.05 eV (75% of those barriers' mean). Of 11 with no barrier, it gave a saddle in one. ", "Energies are electronic ones, extrapolated to no smearing, with no zero-point, thermal or entropy terms and no spin–orbit coupling. They hold for this slab and coverage, and the slab's size wasn't varied for this case."], "reacting_bonds": {"mechanism_searched": "The reacting Si atom gains OCH₃, and the Cl atom from which it parts gains H.", "site_and_mechanism": "directly", "bonds_to_form": ["Si46–O74", "Cl64–H78"], "bonds_to_break": ["O74–H78", "Si46–Cl64"]}, "outcome": "One saddle was found on the path.", "values": [{"quantity": "barrier", "definition": "The energy of the saddle less that of the path's start.", "eV": {"r²SCAN+rVV10": 1.7, "CCSD(T) on a cluster": 1.8, "HSE06-D3(BJ)": 1.76, "rev-vdW-DF2": 1.57, "RPBE": 2.51, "ωB97M-V on a cluster": 1.71}, "agreement": "The slab's 3 methods with dispersion span 0.19 eV, or 11% of r²SCAN+rVV10's value.", "zero_point_term_to_add_eV": {"r²SCAN+rVV10": 0.02}}, {"quantity": "saddle's energy from the gas", "definition": "The energy of the saddle less that of the reactants apart. It's negative where the saddle lies below the gas's level.", "eV": {"r²SCAN+rVV10": 1.48, "CCSD(T) on a cluster": 1.61, "HSE06-D3(BJ)": 1.58, "rev-vdW-DF2": 1.38, "RPBE": 2.6, "ωB97M-V on a cluster": 1.53}, "agreement": "The slab's 3 methods with dispersion agree on the sign, and span 0.20 eV, or 14% of r²SCAN+rVV10's value. RPBE, without dispersion, has the same sign as r²SCAN+rVV10.", "zero_point_term_to_add_eV": {"r²SCAN+rVV10": 0.05}}, {"quantity": "reverse barrier", "definition": "The energy of the saddle less that of the path's end.", "eV": {"r²SCAN+rVV10": 1.61, "CCSD(T) on a cluster": 1.75, "HSE06-D3(BJ)": 1.62, "rev-vdW-DF2": 1.49, "RPBE": 2.33, "ωB97M-V on a cluster": 1.63}, "agreement": "The slab's 3 methods with dispersion span 0.13 eV, or 8% of r²SCAN+rVV10's value.", "zero_point_term_to_add_eV": {"r²SCAN+rVV10": 0.12}}, {"quantity": "largest rise", "definition": "Each method's own largest rise from one state to a later one, between the reactants and the products, among the states that it calculated. In r²SCAN+rVV10 it's from the path's start to the saddle.", "eV": {"r²SCAN+rVV10": 1.7, "CCSD(T) on a cluster": 1.8, "HSE06-D3(BJ)": 1.76, "rev-vdW-DF2": 1.57, "RPBE": 2.6, "ωB97M-V on a cluster": 1.71}, "agreement": "The slab's 3 methods with dispersion span 0.19 eV, or 11% of r²SCAN+rVV10's value.", "zero_point_term_to_add_eV": {"r²SCAN+rVV10": 0.02}}, {"quantity": "adsorption energy", "definition": "The energy of the path's start less that of the reactants apart. It's negative where the gas binds, before it reacts. Only places near the reacting sites were searched.", "eV": {"r²SCAN+rVV10": -0.22, "CCSD(T) on a cluster": -0.18, "HSE06-D3(BJ)": -0.19, "rev-vdW-DF2": -0.19, "RPBE": 0.09, "ωB97M-V on a cluster": -0.18}, "agreement": "The slab's 3 methods with dispersion agree on the sign, and span 0.03 eV, or 14% of r²SCAN+rVV10's value. RPBE, without dispersion, has the opposite sign to r²SCAN+rVV10.", "zero_point_term_to_add_eV": {"r²SCAN+rVV10": 0.03}}, {"quantity": "reaction energy", "definition": "The energy of the products apart less that of the reactants apart. It's negative where the step releases energy. The surface after was relaxed from this path's end, and may not be in its lowest form.", "eV": {"r²SCAN+rVV10": 0.04, "CCSD(T) on a cluster": 0.03, "HSE06-D3(BJ)": 0.13, "rev-vdW-DF2": 0.04, "RPBE": 0.2, "ωB97M-V on a cluster": 0.07}, "agreement": "The slab's 3 methods with dispersion agree on the sign, and span 0.09 eV. RPBE, without dispersion, has the same sign as r²SCAN+rVV10.", "zero_point_term_to_add_eV": {"r²SCAN+rVV10": -0.1}}, {"quantity": "reaction energy before anything leaves", "definition": "The energy of the path's end less that of the reactants apart.", "eV": {"r²SCAN+rVV10": -0.13, "CCSD(T) on a cluster": -0.14, "HSE06-D3(BJ)": -0.04, "rev-vdW-DF2": -0.12, "RPBE": 0.27, "ωB97M-V on a cluster": -0.1}, "agreement": "The slab's 3 methods with dispersion agree on the sign, and span 0.09 eV, or 69% of r²SCAN+rVV10's value. RPBE, without dispersion, has the opposite sign to r²SCAN+rVV10.", "zero_point_term_to_add_eV": {"r²SCAN+rVV10": -0.07}}, {"quantity": "desorption energy of what leaves", "definition": "The energy of the products apart less that of the path's end. It includes the surface's relaxation afterwards, and no barrier to it was searched for.", "eV": {"r²SCAN+rVV10": 0.17, "CCSD(T) on a cluster": 0.17, "HSE06-D3(BJ)": 0.18, "rev-vdW-DF2": 0.16, "RPBE": -0.07, "ωB97M-V on a cluster": 0.17}, "agreement": "The slab's 3 methods with dispersion agree on the sign, and span 0.02 eV, or 12% of r²SCAN+rVV10's value. RPBE, without dispersion, has the opposite sign to r²SCAN+rVV10.", "zero_point_term_to_add_eV": {"r²SCAN+rVV10": -0.03}}], "rate_constants": {"about": "log₁₀ of rates in s⁻¹ over one saddle at one site, by harmonic transition-state theory. Each takes its method's energies, and r²SCAN+rVV10's quantum vibrations of the atoms that the zero-point terms cover, with those under 50 cm⁻¹ raised to that. The spread is that of the methods with dispersion. It isn't the whole error, since tunnelling, other paths, anharmonic motion and the other atoms' entropy are left out. None is given where a barrier is too low for the theory, or from a molecule that the method binds by under 3kT. They haven't been checked against measurements, and aren't rates of growth or etching.", "tables": [{"of": "From the gas over the saddle. It's for a free site and an ideal gas at 1 Torr, and holds while adsorbed molecules mostly desorb again. None is given where they would mostly fill the site.", "rates": [{"celsius": 25, "log10_per_second": {"r²SCAN+rVV10": -25.3, "CCSD(T) on a cluster": -27.5, "HSE06-D3(BJ)": -26.9, "rev-vdW-DF2": -23.5, "RPBE": -44.2, "ωB97M-V on a cluster": -26.2}, "spread_in_decades": 4.0}, {"celsius": 250, "log10_per_second": {"r²SCAN+rVV10": -14.1, "CCSD(T) on a cluster": -15.4, "HSE06-D3(BJ)": -15.1, "rev-vdW-DF2": -13.2, "RPBE": -24.9, "ωB97M-V on a cluster": -14.7}, "spread_in_decades": 2.2}, {"celsius": 600, "log10_per_second": {"r²SCAN+rVV10": -8.1, "CCSD(T) on a cluster": -8.9, "HSE06-D3(BJ)": -8.6, "rev-vdW-DF2": -7.5, "RPBE": -14.6, "ωB97M-V on a cluster": -8.4}, "spread_in_decades": 1.4}]}, {"of": "From the path's start over the saddle. The molecule can desorb instead, so this doesn't rank gases by how readily they react.", "rates": [{"celsius": 25, "log10_per_second": {"r²SCAN+rVV10": -17.8, "CCSD(T) on a cluster": -19.5, "HSE06-D3(BJ)": -19.0, "rev-vdW-DF2": -15.7, "RPBE": null, "ωB97M-V on a cluster": -18.1}, "spread_in_decades": 3.8}, {"celsius": 250, "log10_per_second": {"r²SCAN+rVV10": -5.6, "CCSD(T) on a cluster": -6.6, "HSE06-D3(BJ)": -6.3, "rev-vdW-DF2": -4.4, "RPBE": null, "ωB97M-V on a cluster": -5.8}, "spread_in_decades": 2.2}]}, {"of": "Backwards from the path's end over the saddle. The molecule can desorb instead, so this doesn't rank gases by how readily they react.", "rates": [{"celsius": 25, "log10_per_second": {"r²SCAN+rVV10": -18.5, "CCSD(T) on a cluster": -20.9, "HSE06-D3(BJ)": -18.7, "rev-vdW-DF2": -16.6, "RPBE": null, "ωB97M-V on a cluster": -18.9}, "spread_in_decades": 4.3}, {"celsius": 250, "log10_per_second": {"r²SCAN+rVV10": -6.4, "CCSD(T) on a cluster": -7.7, "HSE06-D3(BJ)": -6.5, "rev-vdW-DF2": null, "RPBE": null, "ωB97M-V on a cluster": null}}]}]}, "notes": ["A separate search over sites and conformers found no product of this equation alone that lies more than 0.05 eV below this path's."], "states": {"about": "All of these are r²SCAN+rVV10's, unless a key names another method. An atom's number is its place in the cell, and a bonded neighbour is any atom within about 1.3 times the sum of the covalent radii, which at a saddle can be a mere contact. Energies count from the surface before the step, with any arriving gas far away. An imaginary wavenumber is from DFT's curvature along a direction that the optimiser's model gave, so its size is roughly a lower limit. Stiff vibrations are the harmonic ones above 1300 cm⁻¹, of the atoms around the reacting bonds alone. A slab's gap and edges are those of the whole thin slab at its k-points, surface states and underside included, so they aren't the material's own. Those points omit Γ, so they can overstate even the slab's gap, and serve only to compare states. Where a molecule has no bound empty level, its LUMO is a state of its box. The dipole is the whole cell's, and is positive where its positive end is on top. Bader's charges are left out where their basins were doubtful, and on a slab with covalent bonds between like atoms, where their signs can mislead. Hirshfeld's are on another scale, and are usually several times smaller. ", "in_order": [{"state": "the surface before the step", "is": "a minimum", "lengths_Å": {"Si46–Cl64": 2.06}, "bonded_neighbours_Å": {"Si46": "Cl64 2.06, Si37 2.35, Si45 2.35, Si43 2.35", "Cl64": "Si46 2.06"}, "hirshfeld_charges_e": {"Si46": 0.1, "Cl64": -0.08}, "gap_eV": {"r²SCAN+rVV10": 1.32, "HSE06-D3(BJ)": 1.76}, "band_edges_from_the_vacuum_eV": {"r²SCAN+rVV10": {"highest_filled": -6.03, "lowest_empty": -4.71}, "HSE06-D3(BJ)": {"highest_filled": -6.33, "lowest_empty": -4.57}}, "dipole_e_Å": -0.68}, {"state": "the arriving gas", "is": "a molecule of CH₄O", "lengths_Å": {"O74–H78": 0.96}, "stiff_vibrations_per_cm": [1369, 1464, 1487, 1501, 2985, 3039, 3116, 3801], "bonded_neighbours_Å": {"O74": "H78 0.96, C73 1.42", "H78": "O74 0.96"}, "hirshfeld_charges_e": {"O74": -0.24, "H78": 0.16}, "homo_lumo_gap_eV": {"r²SCAN+rVV10": 6.37, "HSE06-D3(BJ)": 7.04}}, {"state": "the path's start", "is": "a minimum", "energy_eV": -0.22, "lengths_Å": {"Si46–O74": 5.27, "Cl64–H78": 2.92, "O74–H78": 0.96, "Si46–Cl64": 2.06}, "stiff_vibrations_per_cm": [1370, 1464, 1483, 1497, 2974, 3026, 3113, 3774], "bonded_neighbours_Å": {"Si46": "Cl64 2.06, Si45 2.35, Si43 2.35, Si37 2.35", "Cl64": "Si46 2.06", "O74": "H78 0.96, C73 1.42", "H78": "O74 0.96"}, "hirshfeld_charges_e": {"Si46": 0.1, "Cl64": -0.06, "O74": -0.25, "H78": 0.09}, "gap_eV": {"r²SCAN+rVV10": 1.32, "HSE06-D3(BJ)": 1.76}, "dipole_e_Å": -0.89}, {"state": "the saddle", "is": "a saddle", "energy_eV": 1.48, "lengths_Å": {"Si46–O74": 1.86, "Cl64–H78": 1.87, "O74–H78": 1.02, "Si46–Cl64": 2.67}, "angles_deg": {"H78–O74–Si46": 94, "Cl64–Si46–O74": 68, "O74–H78–Cl64": 128, "Si46–Cl64–H78": 54}, "stiff_vibrations_per_cm": [1443, 1461, 1474, 1482, 2832, 3067, 3161, 3239], "bonded_neighbours_Å": {"Si46": "O74 1.86, Si45 2.35, Si43 2.36, Si37 2.37, Cl64 2.67", "Cl64": "Si46 2.67", "O74": "H78 1.02, C73 1.48, Si46 1.86", "H78": "O74 1.02"}, "hirshfeld_charges_e": {"Si46": 0.15, "Cl64": -0.18, "O74": -0.11, "H78": 0.1}, "gap_eV": {"r²SCAN+rVV10": 1.34, "HSE06-D3(BJ)": 1.77}, "dipole_e_Å": -0.39}, {"state": "the path's end", "is": "a minimum", "energy_eV": -0.13, "lengths_Å": {"Si46–O74": 1.63, "Cl64–H78": 1.28, "O74–H78": 3.17, "Si46–Cl64": 5.58}, "stiff_vibrations_per_cm": [1468, 1474, 1485, 2900, 3024, 3111, 3126], "bonded_neighbours_Å": {"Si46": "O74 1.63, Si45 2.34, Si37 2.36, Si43 2.37", "Cl64": "H78 1.28", "O74": "C73 1.43, Si46 1.63", "H78": "Cl64 1.28"}, "hirshfeld_charges_e": {"Si46": 0.17, "Cl64": -0.11, "O74": -0.22, "H78": 0.07}, "gap_eV": {"r²SCAN+rVV10": 1.32, "HSE06-D3(BJ)": 1.76}, "dipole_e_Å": -0.74}, {"state": "the surface after the step", "is": "a minimum", "lengths_Å": {"Si46–O74": 1.63}, "stiff_vibrations_per_cm": [1469, 1476, 1484, 3018, 3102, 3114], "bonded_neighbours_Å": {"Si46": "O74 1.63, Si45 2.33, Si43 2.36, Si37 2.37", "O74": "C73 1.42, Si46 1.63"}, "hirshfeld_charges_e": {"Si46": 0.16, "O74": -0.22}, "gap_eV": {"r²SCAN+rVV10": 1.33, "HSE06-D3(BJ)": 1.76}, "band_edges_from_the_vacuum_eV": {"r²SCAN+rVV10": {"highest_filled": -5.75, "lowest_empty": -4.42}, "HSE06-D3(BJ)": {"highest_filled": -6.08, "lowest_empty": -4.32}}, "dipole_e_Å": -0.5}, {"state": "the leaving gas", "is": "a molecule of HCl", "lengths_Å": {"Cl64–H78": 1.28}, "stiff_vibrations_per_cm": [2978], "bonded_neighbours_Å": {"Cl64": "H78 1.28", "H78": "Cl64 1.28"}, "hirshfeld_charges_e": {"Cl64": -0.11, "H78": 0.11}, "homo_lumo_gap_eV": {"r²SCAN+rVV10": 7.79, "HSE06-D3(BJ)": 8.3}}]}, "structures": {"about": "Positions in Å of the reacting groups and the atoms that hold them, with the vacuum along +z. The minima and saddles are r²SCAN+rVV10's. The slab is periodic in its plane, so two bonded atoms may be printed a cell apart.", "the path's start": "Si37 5.76 5.55 13.77; Si43 1.92 5.55 13.76; Si45 3.85 2.22 13.76; Si46 3.84 4.44 14.54; Cl64 3.83 4.43 16.60; C73 0.51 2.45 19.54; O74 1.64 3.23 19.18; H75 0.37 2.57 20.61; H76 -0.40 2.80 19.03; H77 0.65 1.39 19.32; H78 1.77 3.15 18.23", "the saddle": "Si37 5.75 5.53 13.87; Si43 1.92 5.55 13.76; Si45 3.84 2.20 13.80; Si46 3.80 4.40 14.63; Cl64 5.55 3.57 16.48; C73 3.01 5.07 17.43; O74 3.00 4.13 16.29; H75 3.87 5.73 17.35; H76 2.07 5.61 17.40; H77 3.07 4.45 18.32; H78 3.68 3.45 16.59", "the path's end": "Si37 5.74 5.55 13.78; Si43 1.95 5.54 13.81; Si45 3.84 2.21 13.73; Si46 3.86 4.38 14.60; Cl64 5.99 3.12 19.60; C73 3.60 4.82 17.36; O74 3.92 4.06 16.19; H75 4.44 5.46 17.63; H76 2.71 5.42 17.20; H77 3.42 4.11 18.17; H78 6.00 2.97 18.33"}, "run_times": ["search for the step's paths with the learned potential PET-MAD and D3(BJ) (78 atoms): 2,085 s on 16 vCPUs (AMD EPYC).", "starts for a second search with the learned potential PET-MAD and D3(BJ) (78 atoms): 222 s on 8 vCPUs (AMD EPYC).", "searches for saddles and their ends with a learned potential, and not DFT (78 atoms): 101 s on one shared H100.", "single points on a second search's paths with the learned potential PET-MAD and D3(BJ) (78 atoms): 39 s on 4 vCPUs (Intel Xeon).", "search for the lowest product with the learned potential PET-MAD and D3(BJ) (78 atoms): 128 s on 16 vCPUs (AMD EPYC).", "first guesses at the step's saddles with the learned potential PET-MAD and D3(BJ) (78 atoms): 375 s on 16 vCPUs (AMD EPYC).", "relaxations with a learned potential, and not DFT (76 atoms): 25 s on one shared H100.", "checks of the proposed structures with the learned potential PET-MAD and D3(BJ) (78 atoms): 28 s on 8 vCPUs (AMD EPYC).", "single points of a molecule or a capped cluster in HSE06-D3(BJ), ωB97M-V, r²SCAN+rVV10, in a triple-zeta basis, in PySCF, 7 runs (2 to 20 atoms): 11 to 161 s each on 8 vCPUs (AMD EPYC, Intel Xeon).", "CCSD(T) of a molecule or a capped cluster in a triple-zeta basis, with MP2 in a quadruple-zeta one, in PySCF, 4 runs (2 to 18 atoms): 9 to 204 s each on 8 vCPUs (AMD EPYC, Intel Xeon).", "CCSD(T) of a molecule or a capped cluster in a triple-zeta basis, with MP2 in a quadruple-zeta one, in PySCF, 3 runs (20 atoms): 259 to 328 s each on 16 vCPUs (AMD EPYC, Intel Xeon)."]}